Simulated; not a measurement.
{"formula": "AcMoO4", "space_group": "I4_1/a", "property": "orbital make-up of the electronic states", "method": {"name": "r²SCAN+U (U = 2.7 eV on Mo), with Löwdin's projections of the states", "program": "our DFT code", "known_error": "In our tests on eleven compounds of Cr to Ni, VASP's U, which acts on other orbitals than our DFT code's, gave the d states 1 to 9 points more of the valence edge, in one made the lowest empty state another band's, and moved the d states' centre up by up to 0.4 eV and the anion's p down by up to 0.6 in the five where those were compared, while another choice of orbitals often changes a share by 10 to 60% of itself."}, "notes": ["Our DFT code projects the states on free atoms' orbitals, made orthogonal by Löwdin's method, and our own script averages over energy, so counts and shares are approximate.", "A shell's centre is the mean energy of the middle 80% of its filled states, over all its element's atoms, and its marks are the means around their 10% and 90% points. Its count includes its share of the bonds, so a formally empty shell has one too.", "What a shell has below the lowest energy that is counted, as in the 2s bands of N, O and F, is left out, so its count can be short.", "Energies are from the valence-band top, and states are counted down to −12 eV. A shell may have gaps between its marks, so its centre is a mean and needn't be a level. Weight in a distant band can pull a mark far out, and the centre too.", "The U lowers the filled states of the shell that it acts on and raises the empty ones, so these figures depend on its size.", "The shares of the highest filled and the lowest empty state are means over any states that are degenerate with them. Those within 0.3 eV can differ, since a flatter band nearby can outweigh that state.", "The rest of the states lies in shells that aren't named, such as most elements' outer s, or in no orbital, as between the atoms. Most metals' empty p shells aren't projected on, so their neighbours' counts and shares take in part of that weight.", "The d shell of Ac is wide enough to take in part of the neighbours' states, so its weight in the filled states can be too high.", "The f shell of Ac is empty in the free atom, so its count is mixed in from other states, and its weight in the filled states depends much on the projection.", "The values leave out spin–orbit coupling.", "The remaining notes are on the crystal's structure and ground state.", "The gap in r²SCAN+U may be too narrow, but a U on Mo or W can also open a gap in a crystal that is really a metal.", "r²SCAN+U can choose the wrong magnetic order, or give one to a crystal that really has none.", "A U can give moments to a compound with one d electron that really has none, as it does the metal SrVO₃, and VO₂, whose ions really pair."], "caution": "The crystal's structure or ground state is in some doubt; see the notes after the results.", "structure": {"origin_choice": 2, "cell": {"a": 5.531, "c": 12.051}, "sites": [["Ac", "4a", 0, 0.25, 0.125], ["Mo", "4b", 0, 0.25, 0.625], ["O", "16f", 0.1435, 0.002, 0.2994]], "relaxed_in": "r²SCAN+U (U = 2.7 eV on Mo)", "starting_structure": "a calculated one from the Alexandria database"}, "values": {"filled_shells": {"Ac 6d": {"electrons_per_atom": 1.0, "centre_eV": -4.97, "lower_mark_eV": -6.3, "upper_mark_eV": -2.9}, "Ac 5f": {"electrons_per_atom": 0.4, "centre_eV": -4.35, "lower_mark_eV": -5.9, "upper_mark_eV": -2.7}, "Mo 4d": {"electrons_per_atom": 3.6, "centre_eV": -5.33, "lower_mark_eV": -6.4, "upper_mark_eV": -1.2}, "O 2p": {"electrons_per_atom": 4.7, "centre_eV": -4.29, "lower_mark_eV": -6.0, "upper_mark_eV": -2.9}}, "shares_within_0.3_eV_of_the_valence_band_top_percent": {"Mo 4d": 47, "O 2p": 43, "Ac 6d": 4, "Ac 5f": 2, "the rest": 4}, "shares_within_0.3_eV_of_the_conduction_band_bottom_percent": {"Mo 4d": 60, "O 2p": 27, "Ac 6d": 7, "Ac 5f": 2, "the rest": 3}, "shares_of_the_highest_filled_state_percent": {"O 2p": 47, "Mo 4d": 45, "Ac 6d": 2, "Ac 5f": 2, "the rest": 3}, "shares_of_the_lowest_empty_state_percent": {"Mo 4d": 61, "O 2p": 22, "Ac 6d": 13, "Ac 5f": 1, "the rest": 3}}, "ground_state": {"method": "r²SCAN+U", "program": "our DFT code", "energy_above_hull_meV_per_atom": 15, "magnetic_order": "antiferromagnetic", "kind_of_order_is_decided_in_this_method": false}, "notes_on_the_results": {"notes": ["The remaining notes are on the crystal's structure and ground state.", "The magnetic order is undecided, since the lowest states are too close to rank with confidence.", "The gap depends on the order: in r²SCAN+U and on the same k-points, another state, with a net moment of 1.0 μB per formula unit, has a gap that is 0.12 eV narrower.", "The electrons with a U may settle in several states, and this is the lowest that a search found in this cell."]}, "run_times": {"this_property": ["Our DFT code, r²SCAN+U single point with density of states (24 atoms, 60 k-points, 594-point k-mesh for the density of states, spin-polarised): 2.3 min on 16 vCPUs (AMD EPYC)."]}}